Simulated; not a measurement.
{"formula": "Tl2Ti(BO3)2", "space_group": "R-3m", "property": "effective masses", "method": {"name": "r²SCAN+rVV10 without spin–orbit coupling or phonons, as the bare bands' conductivity masses, averaged over each edge's carriers at 300 K", "program": "The DFT code and BoltzTraP2 26.3.1", "known_error": "In our tests against HSE06 with spin–orbit coupling, r²SCAN's mean masses were 8% off for the electrons of 12 semiconductors and 13% off for the holes of nine, which were mostly too light."}, "notes": ["A carrier's mass is the harmonic mean over directions.", "The distance to the next band is the least at one k-point, among the states within 0.1 eV of the edge.", "Spin–orbit coupling on its heavy atoms can change the masses markedly.", "Values are capped at 50 mₑ. A heavier mass is only rough, and the interpolation's noise can make it far too light.", "Coordinates of k are in the reciprocal axes of the conventional cell.", "The remaining notes are on the crystal's structure and ground state.", "The gap in r²SCAN+rVV10 is typically 20 to 30% too narrow, by our tests."], "caution": "Some of these results are doubtful; see the notes after them.", "structure": {"cell": {"a": 5.122, "c": 19.094}, "sites": [["Tl", "6c", 0, 0, 0.2126], ["Ti", "3a", 0, 0, 0], ["B", "6c", 0, 0, 0.3911], ["O", "18h", 0.1547, 0.8453, 0.6069]], "relaxed_in": "r²SCAN+rVV10", "starting_structure": "a calculated one, made by putting other elements into a structure from the Materials Project or the Crystallography Open Database and relaxing it with the learned potential PET-OMat"}, "values": {"electron_mass_mₑ": 1.8, "electron_masses_by_direction_mₑ": {"in the ab plane": 1.2, "along c": 26}, "electron_density_of_states_mass_mₑ": 2.6, "effective_density_of_conduction_states_at_300_K_per_cm3": 1e+20, "conduction_bottom_at": "Γ", "distance_to_the_next_conduction_band_eV": 0.3, "hole_mass_mₑ": 2.2, "hole_masses_by_direction_mₑ": {"in the ab plane": 1.4, "along c": "over 50"}, "hole_density_of_states_mass_mₑ": 4.1, "effective_density_of_valence_states_at_300_K_per_cm3": 2e+20, "valence_top_at": "Γ", "distance_to_the_next_valence_band_eV": 0.36}, "ground_state": {"method": "r²SCAN+rVV10", "program": "dft", "energy_above_hull_meV_per_atom": 13, "magnetic_order": "none"}, "notes_on_the_results": {"notes": ["Holes, whose edge lies at Γ: 1.44 mₑ in the ab plane and 310 along c, with a harmonic mean of 2.15. Their density-of-states mass, with all bands and valleys, is 4.05 mₑ. At the edge's own wavevector, the next band lies 0.46 eV lower. Among the states within 0.1 eV of the edge, that vertical distance falls to about 0.36 eV.", "HSE06 puts the valence top near k = (0.33, 0, 1.33), so the holes' masses may differ from these.", "The remaining notes are on the crystal's structure and ground state.", "The crystal's strongest bonds, judged by their lengths, formed layers before its relaxation, and now form a three-dimensional network."]}, "run_times": {"this_property": ["r²SCAN+rVV10 single point with band energies, 2 runs (11 atoms, 108 k-points): 7 s (bands at 49 k-points) and 7 s (bands at 1 k-point) on 4 vCPUs.", "r²SCAN+rVV10 single point with band energies, 4 runs (11 atoms, 108 k-points): from 5 s (bands at 256 k-points) to 11 s (bands at 320 k-points) on 16 vCPUs, summing to 30 s.", "BoltzTraP2, band interpolation and Boltzmann transport (11 atoms, 5 bands, 451 irreducible k-points): 8 s on 4 vCPUs (AMD EPYC).", "Together these used 9.5 vCPU-minutes."]}}